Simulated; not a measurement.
{"formula": "CaNi3ZnAl", "space_group": "P2/m", "property": "optical response and colour of a metal", "method": {"name": "r²SCAN", "program": "dft", "known_error": "In our tests on 21 metals, its reflectance near 633 nm missed the measured one by 4 percentage points in the median, but by 19 to 28 in copper, TiN and AuAl₂, and in an earlier test by 38 in VN."}, "notes": ["The spectrum is that of independent particles, without local fields or spin–orbit coupling. The free electrons' damping isn't calculated, but taken as 0.1 eV. The transitions between bands are smeared by 0.1 eV, and their lifetimes, which would smooth peaks and dips, are left out.", "A reflectance is a flat surface's at normal incidence, and the colour is that of its mirror reflection in daylight. They and ε are means over polarisations. The film is free-standing and has that mean ε, and the sunlight is AM1.5G. The sphere is far smaller than the wavelength, and a value for a range is a mean over photon energy.", "The lowest plasmon is taken as the first energy at which ε₁ rises through zero with an ε₂ under 2, or under 5 if that zero is sharp. The strongest peak of energy loss can lie far higher. Over 8 eV ε₁ often grazes zero, so the plasmon can be many eV wide, and another zero could have counted. Its energy hasn't been tested against measurement."], "values": {"unscreened_plasma_energy_of_free_electrons_eV": 4.53, "least_unscreened_plasma_energy_over_polarisations_eV": 3.62, "polarisation_of_plasmon_and_onset": "in the direction in which the crystal conducts best", "lowest_plasmon_eV": 13.05, "interband_onset_eV": null, "reflectance_percent": {"450 nm": 54, "550 nm": 59, "633 nm": 58, "650 nm": 58}, "permittivity_at_633_nm": {"ε1": -5.7, "ε2": 16}, "interband_ε2": {"0.5 eV": 79, "0.75 eV": 47, "1 eV": 32, "1.25 eV": 24, "1.5 eV": 20, "2 eV": 16, "3 eV": 9.4, "5 eV": 4.4}, "plasmonic_quality_−ε1/ε2_at_633_nm": 0.36, "colour_CIELAB": {"L*": 81, "a*": -1, "b*": 4, "C*": 4}, "sunlight_absorbed_by_an_opaque_piece_percent": 36, "daylight_through_a_10_nm_film_percent": 29, "width_of_hyperbolic_range_eV": 0.0, "absorption_of_a_small_sphere_in_water_um2_per_um3": {"400 to 700 nm": 21, "700 to 1350 nm": 5.7}, "mean_interband_ε2_from_800_to_2500_nm": 37}, "structure": {"cell": {"a": 4.957, "b": 3.952, "c": 5.109, "beta": 117.89}, "sites": [["Ca", "1a", 0, 0, 0], ["Ni", "1h", 0.5, 0.5, 0.5], ["Ni", "2m", 0.3258, 0, 0.6492], ["Zn", "1e", 0.5, 0.5, 0], ["Al", "1f", 0, 0.5, 0.5]], "relaxed_in": "r²SCAN", "starting_structure": "a calculated one, made by putting other elements into a structure from the Materials Project or the Crystallography Open Database and relaxing it with the learned potential PET-OMat"}, "ground_state": {"method": "r²SCAN", "program": "dft", "energy_above_hull_meV_per_atom": 43, "magnetic_order": "none"}, "notes_on_the_results": {"notes": ["The free electrons' plasma energy is 4.53 eV (5.6 along b, 4.2 perpendicular to the ab plane and 3.6 along a). The plasmon is given for light polarised in the direction in which the crystal conducts best. That polarisation's ε₁ first rises through zero at 6.32 eV, but with an ε₂ of 3.0 that is too damped to count as a plasmon. With such a loss a zero counts only if its width is under a fifth of its energy, and this one's width is 6.01 eV. The lowest zero that is sharp, or has little loss, is the plasmon at 13.05 eV.", "For light polarised in the direction in which the crystal conducts best, the ε₂ of the transitions between bands is already over 1 at 0.3 eV, the lowest energy that is looked at, so no onset is given. A clear window, in which it stays under 1 just above the plasmon, is looked for only where the plasmon lies under 5 eV.", "At 633 nm, by axis, ε is −10 + 17i at 29° from c, −6.8 + 18i along b and 0.08 + 14i at 56° from a. Depending on the polarisation, the reflectance runs from 48 to 65%, a contrast of 18 points by the unrounded values.", "The absorption of a small sphere of it in water has no strong, clear peak between 0.5 and 5 eV, but rises to 108 μm² per μm³ by 5 eV. The sphere's plasmon needs ε₁ near −3.5 and a small ε₂.", "From 6.33 eV to 7.75 eV, ε₁ is negative for one polarisation and positive for another, and that is the widest of several such stretches. But to count as hyperbolic it has to be larger in size than ε₂ in both, and no such range is 0.05 eV wide. Within that stretch it comes nearest at 6.72 eV, where ε is −0.76 + 4.0i at 44° from a and 0.41 + 3.3i along b."]}, "run_times": {"this_property": ["r²SCAN single point with independent-particle optics (6 atoms, 720 k-points, 360-point k-mesh for the optics, 89 bands, k·p interpolation between the k-points): 93 s on 4 vCPUs (AMD EPYC)."]}}